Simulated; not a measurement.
{"formula": "BaLaIn", "space_group": "P4/nmm", "property": "magnetic ground state among collinear orders", "method": {"name": "r²SCAN", "program": "dft", "known_error": "On metals with no moment on V to Ni or in an f shell in our tests, it told rightly whether a magnet has a net moment or is an antiferromagnet in 4 of 7, gave moments to 7 of 18 that have no magnetic order, and made weak magnets' moments several times too large. Its competing phases and elements may have used any of our builds. Put on one zero, their energies agreed within 0.13 meV per atom in nine of ten, but about one magnetic run in fifty ended in another state."}, "notes": ["The moments are spins alone, and a site's is that within a sphere whose radius is about 0.4 of its atom's shortest bond.", "r²SCAN can give a metal moments that are too large, or that the real one lacks, and can choose the wrong order."], "caution": "Some of these results are doubtful; see the notes after them.", "values": {"magnetic_order": "antiferromagnetic", "kind_of_order_is_decided_in_this_method": true, "net_moment_μB_per_formula_unit": 0.0, "site_moments_μB": {"La": [0.28, -0.28], "In": [0.07, -0.07]}, "list_of_orders": [{"order": "the ground state's order (spins opposed in all of the La–La pairs at 11.85 Å)", "energy_meV_per_magnetic_atom": -8.2}, {"order": "parallel spins", "energy_meV_per_magnetic_atom": 0}, {"order": "no moments", "energy_meV_per_magnetic_atom": 64}]}, "structure": {"origin_choice": 2, "cell": {"a": 4.216, "c": 13.836}, "sites": [["Ba", "2c", 0.25, 0.25, 0.143], ["La", "2c", 0.25, 0.25, 0.4161], ["In", "2c", 0.25, 0.25, 0.697]], "relaxed_in": "r²SCAN", "starting_structure": "a calculated one from the Alexandria database"}, "ground_state": {"method": "r²SCAN", "program": "dft", "energy_above_hull_meV_per_atom": 39}, "notes_on_the_results": {"notes": ["By their coarse meshes of k-points, the list's energies can be several meV off.", "The crystal's relaxation began in space group Pmmn with 6 atoms in the primitive cell, and ended within 0.03 Å of the higher symmetry of space group P4/nmm.", "Another structure of this formula, one from Alexandria in space group P4/nmm too but with its atoms arranged differently, lies 18 meV per atom below the crystal.", "Spins are parallel out to 11.00 Å, and opposed in all of the La–La pairs at 11.89 Å and in none at 11.92 Å. The spins form (001) layers 2.3 to 11.5 Å apart, two up and two down.", "This is the lowest state found from seven collinear starts. The list's distances and energies, per La, are from rougher runs with fewer k-points, on the structure relaxed from parallel spins. With the two compared states relaxed and with the full k-points, this state lies 6.9 meV per La below parallel spins."]}}